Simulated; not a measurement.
{"formula": "V4SiSb2", "space_group": "I4/mcm", "property": "Bader charges", "method": {"name": "r²SCAN, with Bader's analysis of the density", "program": "our DFT code", "known_error": "In our tests on over 100 crystals, our DFT code's and VASP's mean charges of an element differed by 0.01 e in the median, and by about 0.3 e at most, in perchlorates, where our DFT code's match a calculation with all the electrons."}, "notes": ["A Bader charge is not an oxidation state: in a salt it's usually smaller, and in an alloy it also counts how the atoms share the space.", "Our own script averages the atoms' charges, and gives any maximum of the density on a bond between two like atoms of a non-metal or metalloid to those atoms.", "Electrons between the atoms, as in an electride, count as an atom's unless the density has a maximum there.", "The values leave out spin–orbit coupling.", "The remaining notes are on the crystal's structure and ground state.", "r²SCAN can give a metal moments that are too large, or that the real one lacks, and can choose the wrong order."], "values": {"mean_charges_e": {"V": 0.8, "Si": -1.24, "Sb": -0.97}, "mean_basin_volumes_Å3": {"V": 11.8, "Si": 16.0, "Sb": 27.7}}, "structure": {"cell": {"a": 10.023, "c": 4.717}, "sites": [["V", "16k", 0.0801, 0.2062, 0], ["Si", "4a", 0, 0, 0.25], ["Sb", "8h", 0.1483, 0.6483, 0]], "relaxed_in": "r²SCAN", "starting_structure": "a calculated one from the Materials Project"}, "ground_state": {"method": "r²SCAN", "program": "our DFT code", "energy_above_hull_meV_per_atom": 8, "magnetic_order": "antiferromagnetic"}, "run_times": {"this_property": ["Our DFT code, r²SCAN single point with Bader charges (14 atoms, 375 k-points, spin-polarised): 34 s on 16 vCPUs (AMD EPYC)."]}}